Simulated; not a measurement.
{"formula": "La2NiPdAs2", "space_group": "P-6m2", "property": "electric field gradients and quadrupole couplings", "method": {"name": "r²SCAN", "program": "our DFT code", "known_error": "In our tests on 74 crystals, 83 quadrupole couplings of various elements lay typically 10% from the measured ones, and within 25% four times in five, though small ones can be far off."}, "notes": ["The gradients are for atoms at rest. Vzz is the tensor's principal value of largest size. A coupling is the size of eQVzz/h, for the isotope's tabulated quadrupole moment Q (Stone, IAEA, INDC(NDS)-0833, 2021). A site's number counts its element's sites in the structure's order.", "The gradient at Ni is less sure than the known error says. In our repeats of gradients over 0.3 × 10²¹ V/m² that passed our other checks, our DFT code's and VASP's sizes differed by over a quarter at 17 of 48 sites of Ni and 12 of 44 of Ir, against 4% of all others."], "caution": "Some of these results are doubtful; see the notes after them.", "values": {"sites": {"La": {"Vzz_1e21_V_per_m2": -2.12, "asymmetry": 0.0, "isotope": "139La", "quadrupole_coupling_size_MHz": 10.6, "highest_NQR_line_MHz": 2.26}, "Ni": {"Vzz_1e21_V_per_m2": 6.14, "asymmetry": 0.0, "isotope": "61Ni", "quadrupole_coupling_size_MHz": 24.1, "highest_NQR_line_MHz": 12.0}, "Pd": {"Vzz_1e21_V_per_m2": null}, "As1": {"Vzz_1e21_V_per_m2": -5.96, "asymmetry": 0.0, "Vzz_axis": "along c", "isotope": "75As", "quadrupole_coupling_size_MHz": 44.8, "highest_NQR_line_MHz": 22.4}, "As2": {"Vzz_1e21_V_per_m2": -7.75, "asymmetry": 0.0, "Vzz_axis": "along c", "isotope": "75As", "quadrupole_coupling_size_MHz": 58.3, "highest_NQR_line_MHz": 29.2}}}, "structure": {"cell": {"a": 4.294, "c": 8.108}, "sites": [["La", "2g", 0, 0, 0.2466], ["Ni", "1c", "1/3", "2/3", 0], ["Pd", "1f", "2/3", "1/3", 0.5], ["As", "1d", "1/3", "2/3", 0.5], ["As", "1e", "2/3", "1/3", 0]], "relaxed_in": "r²SCAN", "starting_structure": "a calculated one from the Open Quantum Materials Database"}, "ground_state": {"method": "r²SCAN", "program": "our DFT code", "energy_above_hull_meV_per_atom": 48, "magnetic_order": "none"}, "notes_on_the_results": {"notes": ["In 10²¹ V/m², Vzz comes out as +20.0 (asymmetry 0.00) at Pd. That isn't given as a value, since it's what is left of large parts that cancel, on which our codes have disagreed.", "By Löwdin's projections, As1's p orbital along the axis of Vzz holds 1.38 electrons, and the two across it 1.27 each on average; As2's p orbital along the axis of Vzz holds 1.39 electrons, and the two across it 1.29 each on average. These counts move charge from anions to cations, so they compare only between sites with like neighbours, and to about 0.03 electron. In our tests an imbalance of under 0.2 electron followed the gradient poorly.", "At La and Ni, a coarser mesh of k-points may change the gradient by up to a quarter, or by 0.04 × 10²¹ V/m² where it is small."]}, "run_times": {"this_property": ["Our DFT code, r²SCAN single point with electric field gradients, 2 runs (6 atoms): 31 s (1,800 k-points) and 70 s (3,610 k-points) on 4 vCPUs (AMD EPYC).", "Our DFT code, r²SCAN single point (6 atoms, 864 k-points): 53 s on 4 vCPUs (AMD EPYC).", "Together these used 10 vCPU-minutes."]}}